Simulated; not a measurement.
{"formula": "Sr6YGa(BO3)6", "space_group": "R-3", "property": "relaxed structure and formation energy", "method": {"name": "r²SCAN", "program": "dft", "known_error": "On oxides and halides in our tests, it missed measured formation enthalpies by 0.07 eV per atom and volumes by 1% on average. Its competing phases and elements may have used one too. Put on one zero, their energies agreed within 0.13 meV per atom in nine of ten, but about one magnetic run in fifty ended in another state."}, "notes": ["A learned potential took the relaxation's first steps, and DFT finished it. No distortion of lower symmetry was looked for, except any that an order of spins or orbitals brings, so the crystal may be unstable against one.", "The hull is built from a list of measured and predicted phases of these elements, in the same method. Most of those were relaxed by a learned potential and then loosely by DFT, which in a few left the potential's cell as it was.", "In our tests the cohesive energies of 22 transition metals missed by 0.4 eV per atom on average, and a compound carries its elements' errors in proportion.", "A label such as O1 counts that element's sites, in the structure's order.", "Our list of phases has no other structure of this formula, so none was compared.", "The gap in r²SCAN is typically 20 to 30% too narrow, by our tests."], "values": {"formation_energy_eV_per_atom": -3.05, "energy_above_hull_meV_per_atom": 0, "cohesive_energy_eV_per_atom": 6.36, "band_gap_eV": 5.42, "gap_is_direct": false, "least_direct_gap_eV": 5.49, "density_g_per_cm3": 4.4, "volume_Å3_per_atom": 12.24, "magnetic_order": "none", "dimensions_of_bonding": 3, "is_polar": false, "nearest_neighbours_Å": {"B–O": 1.36, "Ga–O": 1.99, "Y–O": 2.27, "Sr–O": 2.53}, "neighbours": {"Sr": "9 O at 2.53 to 2.85 Å", "Y": "6 O at 2.27 Å [YO₆ octahedron, angles 87 to 93°]", "Ga": "6 O at 1.99 Å [GaO₆ octahedron, angles 84 to 96°]", "B": "3 O (1 at 1.36 and 2 at 1.39 Å)", "O1": "1 B at 1.36 Å and 4 Sr at 2.58 to 2.85 Å", "O2": "1 B at 1.39 Å, 1 Y at 2.27 Å and 2 Sr at 2.53 and 2.64 Å", "O3": "1 B at 1.39 Å, 1 Ga at 1.99 Å (B–O–Ga 137°) and 3 Sr (1 at 2.63, 1 at 2.70 and 1 at 2.83 Å)"}, "shortest_distances_of_other_pairs_Å": {"Sr–B": 2.9, "Sr–Ga": 3.38, "Sr–Sr": 3.87}, "lowest_mixture_of_other_formulas": [{"formula": "Sr3(BO3)2", "space_group": "R-3c", "share_of_atoms": 0.516, "formation_energy_eV_per_atom": -3.097, "structure_is_from": "the Materials Project"}, {"formula": "SrGaO(BO3)", "space_group": "Pccn", "share_of_atoms": 0.219, "formation_energy_eV_per_atom": -2.698, "structure_is_from": "the Materials Project"}, {"formula": "YBO3", "space_group": "Cmcm", "share_of_atoms": 0.156, "formation_energy_eV_per_atom": -3.377, "structure_is_from": "the Materials Project"}, {"formula": "SrB2O4", "space_group": "P2_1/c", "share_of_atoms": 0.109, "formation_energy_eV_per_atom": -2.923, "structure_is_by_analogy": true}], "energy_above_that_mixture_meV_per_atom": -16}, "structure": {"cell": {"a": 12.189, "c": 9.134}, "sites": [["Sr", "18f", 0.0422, 0.4715, 0.305], ["Y", "3a", 0, 0, 0], ["Ga", "3b", 0, 0, 0.5], ["B", "18f", 0.057, 0.1919, 0.2419], ["O", "18f", 0.0071, 0.2629, 0.1913], ["O", "18f", 0.0323, 0.8714, 0.1511], ["O", "18f", 0.0433, 0.1563, 0.388]], "relaxed_in": "r²SCAN", "before_relaxation": {"source": "a calculated one from the Materials Cloud three-dimensional crystals database, as copied in the data set Massive Atomic Diversity", "space_group": "R-3", "cell": {"a": 12.099, "c": 9.105}, "sites": [["Sr", "18f", 0.0419, 0.4713, 0.3046], ["Y", "3a", 0, 0, 0], ["Ga", "3b", 0, 0, 0.5], ["B", "18f", 0.0569, 0.192, 0.241], ["O", "18f", 0.0073, 0.2641, 0.1888], ["O", "18f", 0.0304, 0.8703, 0.151], ["O", "18f", 0.0433, 0.1579, 0.3885]]}}, "notes_on_the_results": {"notes": ["Through its 9 O, Sr shares faces with 2 Sr and 1 Ga, edges with 5 Sr and 3 B, and corners with 4 Sr, 2 Y and 3 B. Through its 6 O, Y shares corners with 12 Sr and 6 B. Through its 6 O, Ga shares faces with 6 Sr, and corners with 6 B. Through its 3 O, B shares edges with 3 Sr, and corners with 3 Sr, 1 Y and 1 Ga.", "The formation energy is relative to fcc Sr (ferromagnetic in r²SCAN, unlike the real metal; the moments lower that metal by about 8 meV per Sr atom), hcp Y (ferromagnetic in r²SCAN, unlike the real metal; the moments lower that metal by about 40 meV per Y atom), α-Ga, α-rhombohedral B and O₂ molecules.", "The SrB₂O₄ in the mixture lies 7 meV per atom below a measured form, which is in space group Pbcn (COD 2004652).", "No moments survive from a start with parallel spins.", "The band gap is indirect, from the zone-boundary point k = (0.5, 0, 0.5) to Γ. The least direct gap lies at Γ. Here k is in the reciprocal axes of the conventional cell."]}, "run_times": {"relaxation_and_ground_state": ["The learned potential PET-MAD, first guess at the structure, which DFT may not use (32 atoms): 14 s on 4 vCPUs (Intel Xeon).", "r²SCAN single point, 2 runs (32 atoms): 20 s (3×3×3 k-mesh, spin-polarised) and 26 s (100 k-points) on 4 vCPUs (Intel Xeon 6975P-C).", "r²SCAN relaxation (32 atoms, 3×3×3 k-mesh, 7 steps): 15 s on 4 vCPUs (AMD EPYC 9R45).", "r²SCAN single point with band energies, 2 runs (32 atoms, 3×3×3 k-mesh): 29 s (bands at 51 k-points) and 41 s (bands at 31 k-points) on 4 vCPUs.", "Together these used 9.7 vCPU-minutes."]}}